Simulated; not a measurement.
{"material": "amorphous SiO₂/largely crystalline HfO₂ with an oxide layer of 75% Ag and 25% Sr", "family": "dipole layers between amorphous silica and largely crystalline hafnia", "design": {"dopant": "Ag", "codopant": "Sr", "share": 25}, "added_cations_1e14_per_cm2": {"Ag": 5.44, "Sr": 1.81}, "method": "Learned potentials made this structure. NEP89 quenched the two films, and PET-MAD relaxed them, and then, with every mass set to 25 u, melted the middle of the stack at 5000 K, held it at 3200 K for 4.5 ps, cooled it to 1400 K in 9 ps and then to 100 K, and relaxed it. r²SCAN at 500 eV (PAW, Γ point, dipole correction) then relaxed it for up to 12 steps, towards 0.12 eV/Å. Atoms tagged 0 stayed where the potentials put them, and those tagged 2 moved as one body. The undoped stacks' and crystalline oxides' values were calculated beforehand in the DFT code, with the same PAW files. A threshold shift is the vacuum step of a blank, which is the same stack with a layer of HfO₂, less this stack's.", "check_against_measurements": "This method missed its check: for six elements, differences between mean shifts were 0.32 V off, where 0.25 was allowed and predicting no change gives 0.44. That supports a large change's direction, and not its size. The other quantities are unchecked. No measured shift was compared for Ag. Measured with Sr alone, in other stacks: the most negative of five caps of unknown dose (Kirsch et al., Applied Physics Letters, 2008), whose shifts were 0.25 to 0.6 V in size (Sivasubramani et al., VLSI Symposium 2007).", "limits": "There is no silicon channel, gate metal or fixed charge, and the layer was put at the interface by hand. The potentials have no explicit long-range electrostatics. PET-MAD's energies favour large dipoles more than r²SCAN's do, so it probably exaggerates differences between layers. The slab's free faces can set its gap. The melt's height is fixed by an assumed volume for each oxide, which the added thickness mostly repeats.", "note": "This is one small glass. Its step scatters from glass to glass by 0.6 to 1.2 V, depending on the layer, so only the mean of many is a prediction. A state's shares are as the DFT code divides it among the atoms, and another division would give other shares.", "zero_of_the_shifts": "The blank only adds HfO₂ to HfO₂, which should shift nothing, yet its vacuum step lies 0.26 ± 0.05 V from that of the stack with no layer, for an unknown cause. So the zero of these shifts is unsure by about that much, and those from the blank were mostly more negative than the measured ones.", "threshold_shift_of_all_cells_V": {"mean": -1.051, "standard_error": 0.075, "cells": 123, "mean_from_the_stack_with_no_layer": -0.787}, "r2SCAN": {"vacuum_step_hafnia_less_silica_eV": -0.603, "slab_gap_eV": 2.374, "highest_filled_state_shares": {"O": 0.49, "Si": 0.0, "Hf": 0.03, "Sr": 0.0, "Ag": 0.48}, "lowest_empty_state_shares": {"O": 0.42, "Si": 0.02, "Hf": 0.04, "Sr": 0.02, "Ag": 0.5}, "threshold_shift_V": -0.99, "largest_force_left_eV_per_angstrom": 0.063, "dopants": {"Ag": {"effective_coordination_number": 2.63, "oxygen_bond_angstrom": 2.205, "share_of_its_oxygens_on_Si": 0.14, "share_of_its_oxygens_on_Hf": 0.86}, "Sr": {"effective_coordination_number": 4.24, "oxygen_bond_angstrom": 2.454, "share_of_its_oxygens_on_Si": 0.25, "share_of_its_oxygens_on_Hf": 0.75}}, "Si_O_Si_bridges": 46, "oxygens_on_one_Si": 4, "O_O_bonds": 0}, "structure_from_the_learned_potentials": {"cell_angstrom": [10.5, 10.5, 28.0], "elements": "O O O Si O Si O Si O O O Si Si O Si O Si O O Si O O O Si Si O O O Si Si O Si O Si O Si O Si O Si O O Si O Si O O O O Si O O O O O O O O O O Si O Si O Si O O O O O Si O O O O O Hf O Hf Hf Hf Hf O O O O Hf O O Hf O O Hf O O Hf O O Hf O O O Hf O O O O Hf O Hf Hf O O O Hf O Hf O Hf O Hf O O Hf O O O O O O O O O O Hf Hf O Hf O Hf O O Hf O Sr O O Ag Ag O O Ag Ag Sr O Ag Ag", "tags": "0001011001011100000101101101110001101010100110110100101011000011010100011111211122112121222222122211211121212212221112121112222121121121221221121111111111111", "positions_angstrom": [[5.747, 2.725, 7.371], [1.735, 3.892, 5.402], [0.318, 4.396, 7.548], [6.259, 3.058, 8.878], [6.294, 5.914, 7.231], [4.832, 3.761, 11.402], [1.49, 3.714, 9.824], [0.259, 4.372, 5.921], [9.318, 0.576, 5.14], [7.986, 5.415, 12.028], [5.131, 6.697, 5.135], [9.654, 8.77, 10.909], [0.64, 4.89, 9.072], [0.593, 2.148, 11.761], [8.843, 1.992, 5.8], [10.344, 5.91, 5.518], [7.461, 5.685, 8.333], [9.013, 8.357, 5.78], [1.593, 8.544, 7.504], [6.781, 8.016, 10.357], [6.5, 4.325, 5.18], [5.534, 8.817, 9.657], [9.992, 10.097, 11.821], [5.953, 2.95, 5.782], [1.54, 7.937, 8.998], [6.387, 7.541, 11.877], [3.918, 0.04, 8.367], [9.796, 5.262, 9.971], [9.502, 5.758, 11.511], [4.217, 8.946, 8.707], [9.634, 3.344, 5.311], [9.035, 6.769, 5.982], [1.346, 0.962, 8.173], [2.007, 2.616, 10.943], [2.836, 1.31, 10.688], [6.416, 5.857, 5.601], [0.32, 8.618, 9.795], [2.049, 9.017, 6.022], [6.774, 1.797, 9.743], [10.226, 0.905, 8.204], [7.071, 6.603, 9.599], [4.352, 7.884, 7.474], [3.193, 3.701, 6.13], [1.464, 6.314, 9.008], [6.561, 6.051, 12.576], [0.735, 9.336, 5.164], [2.969, 8.434, 9.673], [5.285, 5.179, 12.037], [9.304, 1.963, 7.37], [6.826, 1.48, 11.372], [8.743, 6.346, 7.555], [9.842, 10.011, 7.477], [0.141, 5.045, 12.401], [4.4, 3.028, 5.217], [8.158, 8.879, 10.285], [3.531, 5.275, 6.611], [5.057, 3.757, 9.78], [3.198, 3.567, 11.836], [7.236, 1.981, 5.465], [2.794, 10.474, 6.129], [9.833, 9.723, 5.877], [7.792, 6.409, 5.027], [9.839, 1.177, 11.322], [8.41, 1.755, 11.849], [3.943, 6.858, 6.237], [9.774, 1.06, 9.721], [7.516, 4.09, 8.65], [9.707, 7.378, 11.75], [2.828, 7.73, 5.424], [3.059, 2.506, 7.252], [2.815, 0.906, 7.482], [6.27, 0.08, 11.806], [0.536, 8.563, 17.158], [7.741, 7.366, 16.793], [9.158, 5.613, 18.806], [0.167, 2.459, 17.526], [0.54, 5.554, 22.543], [2.547, 3.165, 19.154], [9.464, 3.968, 17.298], [0.585, 9.591, 18.921], [2.291, 8.219, 21.438], [7.539, 5.555, 22.543], [8.62, 3.128, 19.072], [3.527, 9.843, 14.369], [7.54, 6.807, 20.959], [9.491, 0.253, 18.573], [9.289, 8.218, 21.441], [5.974, 3.268, 19.346], [7.538, 4.083, 21.155], [5.786, 2.967, 21.445], [0.538, 9.334, 21.155], [9.288, 4.407, 22.97], [7.541, 0.303, 22.549], [7.537, 1.556, 20.967], [6.51, 6.083, 14.188], [0.539, 0.302, 22.549], [5.794, 9.656, 22.97], [2.289, 4.405, 22.972], [2.143, 5.492, 16.394], [4.145, 1.812, 17.662], [7.542, 9.336, 21.152], [5.504, 5.751, 18.779], [7.301, 4.98, 19.239], [5.434, 8.52, 19.352], [5.784, 1.599, 22.921], [2.263, 3.545, 16.044], [2.287, 6.847, 22.91], [9.512, 7.201, 17.66], [5.789, 6.85, 22.913], [4.038, 5.555, 22.541], [4.299, 3.878, 18.388], [4.036, 4.082, 21.153], [9.287, 9.654, 22.973], [9.291, 1.597, 22.921], [2.044, 1.917, 17.555], [9.514, 8.253, 19.324], [6.187, 5.996, 16.171], [2.286, 1.595, 22.924], [2.566, 9.149, 15.899], [5.786, 4.409, 22.967], [4.186, 10.432, 19.155], [7.431, 0.984, 16.862], [2.926, 5.602, 18.157], [2.287, 2.964, 21.448], [0.539, 6.806, 20.958], [4.039, 6.807, 20.958], [2.292, 9.653, 22.968], [3.8, 9.357, 17.448], [9.292, 6.848, 22.915], [1.582, 0.381, 16.205], [6.012, 0.475, 19.17], [0.539, 1.555, 20.966], [2.381, 8.315, 19.354], [4.659, 7.14, 16.615], [9.287, 2.967, 21.447], [4.077, 7.322, 18.573], [4.036, 1.556, 20.966], [5.792, 8.219, 21.439], [2.12, 0.442, 18.973], [4.041, 0.302, 22.548], [4.044, 9.335, 21.154], [4.883, 4.388, 16.45], [7.787, 1.25, 18.818], [0.539, 4.082, 21.156], [9.643, 0.814, 15.939], [5.808, 2.63, 12.04], [7.442, 4.676, 17.203], [4.53, 0.858, 15.61], [6.62, 9.321, 17.248], [2.204, 7.181, 15.265], [8.94, 3.099, 15.594], [2.74, 3.505, 13.99], [6.367, 2.721, 16.182], [4.008, 10.099, 11.936], [0.176, 5.604, 16.749], [1.214, 6.291, 13.672], [9.796, 3.931, 13.962]]}, "structure_after_r2SCAN": {"cell_angstrom": [10.5, 10.5, 28.0], "elements": "O O O Si O Si O Si O O O Si Si O Si O Si O O Si O O O Si Si O O O Si Si O Si O Si O Si O Si O Si O O Si O Si O O O O Si O O O O O O O O O O Si O Si O Si O O O O O Si O O O O O Hf O Hf Hf Hf Hf O O O O Hf O O Hf O O Hf O O Hf O O Hf O O O Hf O O O O Hf O Hf Hf O O O Hf O Hf O Hf O Hf O O Hf O O O O O O O O O O Hf Hf O Hf O Hf O O Hf O Sr O O Ag Ag O O Ag Ag Sr O Ag Ag", "tags": "0001011001011100000101101101110001101010100110110100101011000011010100011111211122112121222222122211211121212212221112121112222121121121221221121111111111111", "positions_angstrom": [[5.747, 2.725, 7.371], [1.735, 3.892, 5.402], [0.318, 4.396, 7.548], [6.264, 3.061, 8.869], [6.294, 5.914, 7.231], [4.84, 3.793, 11.347], [1.45, 3.742, 9.806], [0.259, 4.372, 5.921], [9.318, 0.576, 5.14], [7.985, 5.419, 11.954], [5.131, 6.697, 5.135], [9.641, 8.806, 10.875], [0.615, 4.921, 9.058], [0.619, 2.148, 11.737], [8.843, 1.992, 5.8], [10.344, 5.91, 5.518], [7.461, 5.685, 8.333], [9.013, 8.357, 5.78], [1.593, 8.544, 7.504], [6.801, 8.056, 10.31], [6.5, 4.325, 5.18], [5.548, 8.853, 9.623], [9.965, 10.12, 11.809], [5.953, 2.95, 5.782], [1.547, 7.951, 9.004], [6.424, 7.587, 11.823], [3.918, 0.04, 8.367], [9.735, 5.311, 9.877], [9.484, 5.791, 11.428], [4.222, 8.95, 8.692], [9.634, 3.344, 5.311], [9.035, 6.769, 5.982], [1.346, 0.962, 8.173], [2.011, 2.647, 10.896], [2.837, 1.36, 10.572], [6.416, 5.857, 5.601], [0.348, 8.662, 9.803], [2.049, 9.017, 6.022], [6.785, 1.802, 9.722], [10.226, 0.905, 8.204], [7.064, 6.63, 9.569], [4.352, 7.884, 7.474], [3.193, 3.701, 6.13], [1.458, 6.334, 9.009], [6.571, 6.086, 12.493], [0.735, 9.336, 5.164], [2.984, 8.431, 9.663], [5.288, 5.223, 11.95], [9.304, 1.963, 7.37], [6.849, 1.515, 11.356], [8.743, 6.346, 7.555], [9.842, 10.011, 7.477], [0.212, 5.103, 12.204], [4.4, 3.028, 5.217], [8.172, 8.924, 10.192], [3.531, 5.275, 6.611], [5.053, 3.766, 9.729], [3.214, 3.592, 11.751], [7.236, 1.981, 5.465], [2.794, 10.474, 6.129], [9.833, 9.723, 5.877], [7.792, 6.409, 5.027], [9.847, 1.202, 11.31], [8.43, 1.813, 11.823], [3.943, 6.858, 6.237], [9.774, 1.065, 9.713], [7.516, 4.09, 8.65], [9.646, 7.411, 11.698], [2.828, 7.73, 5.424], [3.059, 2.506, 7.252], [2.815, 0.906, 7.482], [6.329, 0.107, 11.785], [0.527, 8.884, 16.832], [7.784, 7.491, 16.538], [9.267, 5.789, 18.456], [0.251, 2.587, 17.228], [0.629, 5.674, 22.207], [2.632, 3.228, 18.888], [9.648, 4.167, 16.994], [0.583, 9.81, 18.654], [2.38, 8.338, 21.103], [7.628, 5.675, 22.207], [8.734, 3.322, 18.751], [3.672, 9.949, 14.12], [7.63, 6.927, 20.624], [9.481, 0.451, 18.318], [9.378, 8.338, 21.106], [6.093, 3.397, 19.01], [7.627, 4.203, 20.82], [5.876, 3.087, 21.11], [0.628, 9.453, 20.82], [9.377, 4.527, 22.635], [7.63, 0.422, 22.213], [7.626, 1.676, 20.632], [6.514, 6.147, 14.088], [0.628, 0.421, 22.214], [5.883, 9.775, 22.635], [2.378, 4.524, 22.637], [2.466, 5.768, 16.146], [4.23, 1.949, 17.354], [7.631, 9.456, 20.816], [5.663, 5.925, 18.324], [7.442, 5.13, 18.911], [5.523, 8.615, 19.022], [5.873, 1.719, 22.586], [2.355, 3.793, 15.887], [2.377, 6.967, 22.575], [9.629, 7.378, 17.301], [5.878, 6.97, 22.577], [4.127, 5.674, 22.206], [4.366, 3.957, 18.116], [4.125, 4.201, 20.817], [9.376, 9.773, 22.638], [9.38, 1.717, 22.586], [2.13, 2.072, 17.214], [9.602, 8.38, 18.992], [6.167, 6.114, 16.066], [2.376, 1.714, 22.588], [2.634, 9.333, 15.62], [5.876, 4.529, 22.632], [4.253, 10.57, 18.83], [7.46, 1.137, 16.526], [3.006, 5.673, 18.017], [2.376, 3.084, 21.112], [0.628, 6.926, 20.622], [4.129, 6.927, 20.622], [2.381, 9.772, 22.633], [3.944, 9.468, 17.127], [9.381, 6.968, 22.579], [1.707, 0.618, 15.788], [6.08, 0.595, 18.858], [0.628, 1.674, 20.63], [2.437, 8.456, 19.022], [4.346, 7.062, 16.285], [9.376, 3.086, 21.111], [4.103, 7.445, 18.332], [4.125, 1.675, 20.63], [5.881, 8.338, 21.103], [2.182, 0.554, 18.586], [4.13, 0.422, 22.213], [4.133, 9.454, 20.819], [4.922, 4.472, 16.176], [7.786, 1.486, 18.463], [0.628, 4.201, 20.82], [9.719, 0.891, 15.692], [5.823, 2.672, 11.998], [7.562, 4.807, 16.871], [4.756, 0.977, 15.327], [6.781, 9.456, 16.947], [2.123, 7.448, 14.966], [9.015, 3.195, 15.364], [2.844, 3.594, 13.887], [6.558, 2.959, 15.617], [4.042, 10.14, 11.788], [0.388, 5.82, 16.478], [1.188, 6.411, 13.488], [9.984, 3.987, 13.8]]}, "run_times": ["melt and quench of 2 cells with the learned potential PET-MAD, 64 runs (157 atoms): 2,708 to 5,599 s each on 4 vCPUs (AMD EPYC, Intel Xeon).", "r²SCAN relaxation, 125 runs (157 atoms): 108 to 845 s each on 16 vCPUs (AMD EPYC, Intel Xeon).", "HSE06 single point, 4 runs (157 atoms): 424 to 968 s each on 16 vCPUs (AMD EPYC, Intel Xeon)."]}